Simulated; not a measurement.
{"formula": "Ti3Pt4Bi4", "space_group": "I-42m", "property": "elastic stiffness", "method": {"name": "r²SCAN, from the stresses under strains of about 1% with the atoms relaxed, at 0 K", "program": "dft", "known_error": "In our tests of r²SCAN on semiconductors and insulators without moments, the bulk modulus was typically 6% from the measured one (167 crystals), and the shear modulus 4%, mostly too high (57)."}, "notes": ["The constants are the independent ones, in Voigt's notation, with x along a and y in the plane of a and b.", "The first three moduli are a polycrystal's, as Hill's means of Reuss's and Voigt's bounds, and they give the sound speeds and the Debye temperature. The hydrostatic bulk modulus is a single crystal's, in the limit of zero pressure. The minimum conductivity is Cahill's estimate of what vibrations alone would carry in the same solid fully disordered, at high temperature, and isn't the crystal's.", "An elastically stable crystal can still have unstable vibrations.", "The values leave out spin–orbit coupling.", "The remaining notes are on the crystal's structure and ground state.", "Without spin–orbit coupling, the gap in r²SCAN of a compound of Pb, Bi or Po can be far wider than the real one, as it is in PbTe and Bi₂Te₃."], "values": {"bulk_modulus_GPa": 116, "shear_modulus_GPa": 39.1, "young_modulus_GPa": 106, "poisson_ratio": 0.35, "elastically_stable": true, "elastic_constants_GPa": {"C11": 158, "C12": 99.2, "C13": 95.5, "C33": 151, "C44": 44.6, "C66": 52.3}, "density_g_per_cm3": 11.6, "hydrostatic_bulk_modulus_GPa": 116, "bulk_modulus_bounds_GPa": [116, 117], "shear_modulus_bounds_GPa": [38.1, 40.2], "universal_anisotropy_index": 0.28, "bulk_over_shear_modulus": 2.98, "young_moduli_along_x_y_z_GPa": [82.8, 82.8, 80.6], "linear_compressibilities_along_x_y_z_per_TPa": [2.69, 2.69, 3.21], "longitudinal_sound_speed_km_per_s": 3.81, "transverse_sound_speed_km_per_s": 1.83, "mean_sound_speed_km_per_s": 2.06, "debye_temperature_K": 216, "minimum_lattice_thermal_conductivity_W_per_m_K": 0.52}, "structure": {"cell": {"a": 6.371, "c": 12.372}, "sites": [["Ti", "2a", 0, 0, 0], ["Ti", "4d", 0, 0.5, 0.25], ["Pt", "8i", 0.2249, 0.2249, 0.132], ["Bi", "4c", 0, 0.5, 0], ["Bi", "4e", 0, 0, 0.2779]], "relaxed_in": "r²SCAN", "starting_structure": "a calculated one from the Open Quantum Materials Database"}, "ground_state": {"method": "r²SCAN", "program": "dft", "energy_above_hull_meV_per_atom": 50, "magnetic_order": "none"}, "run_times": {"this_property": ["r²SCAN relaxation in a fixed cell for the elastic constants, 5 runs (11 atoms, 200 k-points): from 14 s (3 steps) to 80 s (4 steps) on 16 vCPUs (Intel Xeon), summing to 3.6 min."]}}